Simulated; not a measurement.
{"formula": "Ni3Ir8", "space_group": "C2/m", "property": "relaxed structure and formation energy", "method": {"name": "r²SCAN", "program": "dft", "known_error": "On magnetic metals in our tests, it missed measured formation enthalpies by 0.08 eV per atom and volumes by 2% on average. Its competing phases and elements may have used any of our builds. Put on one zero, their energies agreed within 0.13 meV per atom in nine of ten, but about one magnetic run in fifty ended in another state."}, "notes": ["A learned potential took the relaxation's first steps, and DFT finished it. No distortion of lower symmetry was looked for, except any that an order of spins or orbitals brings, so the crystal may be unstable against one.", "The values with spin–orbit coupling rest on a further run, with no atom moved and the spins started along c. All the others leave it out.", "The hull is built from a list of measured and predicted phases of these elements, in the same method. Most of those were relaxed by a learned potential and then loosely by DFT, which in a few left the potential's cell as it was.", "In our tests the cohesive energies of 22 transition metals missed by 0.4 eV per atom on average, and a compound carries its elements' errors in proportion.", "The states at the Fermi level are averaged over about 0.1 eV.", "A label such as Ni1 counts that element's sites, in the structure's order.", "The formation energy is relative to ferromagnetic fcc Ni and fcc Ir.", "Our list of phases has no other structure of this formula, so none was compared.", "r²SCAN can give a metal moments that are too large, or that the real one lacks, and can choose the wrong order."], "caution": "Some of these results are doubtful; see the notes after them.", "structure": {"cell": {"a": 8.424, "b": 3.747, "c": 9.607, "beta": 104.85}, "sites": [["Ni", "2a", 0, 0, 0], ["Ni", "4i", 0.0888, 0, 0.6349], ["Ir", "4i", 0.1807, 0, 0.2736], ["Ir", "4i", 0.2724, 0, 0.9072], ["Ir", "4i", 0.3632, 0, 0.5428], ["Ir", "4i", 0.4536, 0, 0.1802]], "relaxed_in": "r²SCAN", "before_relaxation": {"source": "a calculated one from the Alexandria database", "space_group": "C2/m", "cell": {"a": 8.498, "b": 3.771, "c": 9.688, "beta": 104.69}, "sites": [["Ni", "2a", 0, 0, 0], ["Ni", "4i", 0.089, 0, 0.6358], ["Ir", "4i", 0.1811, 0, 0.2737], ["Ir", "4i", 0.273, 0, 0.9074], ["Ir", "4i", 0.3632, 0, 0.5424], ["Ir", "4i", 0.4536, 0, 0.1807]]}}, "values": {"formation_energy_eV_per_atom": 0.006, "energy_above_hull_meV_per_atom": 17, "cohesive_energy_eV_per_atom": 6.44, "band_gap_eV": 0.0, "states_at_fermi_level_per_eV_per_atom": 0.99, "unenhanced_sommerfeld_coefficient_mJ_per_K2_per_mol_of_atoms": 2.32, "density_g_per_cm3": 19.42, "volume_Å3_per_atom": 13.32, "magnetic_order": "ferromagnetic", "kind_of_order_is_decided_in_this_method": false, "net_moment_μB_per_formula_unit": 2.81, "formation_energy_with_spin_orbit_eV_per_atom": -0.003, "band_gap_with_spin_orbit_eV": 0.0, "states_at_fermi_level_with_spin_orbit_per_eV_per_atom": 1.02, "dimensions_of_bonding": 3, "is_polar": false, "nearest_neighbours_Å": {"Ni–Ir": 2.63, "Ir–Ir": 2.64}, "neighbours": {"Ni1": "12 Ir (4 at 2.65, 6 at 2.67 and 2 at 2.68 Å) [cuboctahedron]", "Ni2": "11 Ir at 2.63 to 2.68 Å and 1 Ni at 2.64 Å [cuboctahedron]", "Ir1": "4 Ni (1 at 2.64 and 3 at 2.68 Å) and 8 Ir (3 at 2.65, 4 at 2.66 and 1 at 2.67 Å) [cuboctahedron]", "Ir2": "8 Ir (5 at 2.65 and 3 at 2.68 Å) and 4 Ni (3 at 2.67 and 1 at 2.68 Å) [cuboctahedron]", "Ir3": "5 Ni (2 at 2.63, 2 at 2.65 and 1 at 2.68 Å) and 7 Ir at 2.64 to 2.71 Å [cuboctahedron]", "Ir4": "4 Ni (2 at 2.65 and 2 at 2.67 Å) and 8 Ir at 2.65 to 2.71 Å [cuboctahedron]"}, "lowest_mixture_of_other_formulas": [{"formula": "NiIr", "space_group": "I4_1/amd", "share_of_atoms": 0.545, "formation_energy_eV_per_atom": -0.021, "structure_is_from": "Alexandria"}, {"formula": "Ir", "share_of_atoms": 0.455}], "energy_above_that_mixture_meV_per_atom": 17}, "notes_on_the_results": {"notes": ["The relaxed crystal is itself among the listed phases, one from Alexandria.", "The magnetic order is undecided, since the lowest states are too close to rank with confidence."]}, "run_times": {"relaxation_and_ground_state": ["The learned potential PET-OMat, first guess at the structure, which DFT may not use (11 atoms): 11 s on 4 vCPUs (AMD EPYC).", "r²SCAN single point, 13 runs: from 17 s (11 atoms, 240 k-points, spin-polarised, light settings) to 3.3 min (11 atoms, 588 k-points, spin-polarised) on 4 vCPUs, summing to 15 min.", "r²SCAN single point, 2 runs (spin-polarised): 25 s (22 atoms, 120 k-points, light settings) and 39 s (11 atoms, 784 k-points) on 16 vCPUs (AMD EPYC).", "r²SCAN single point, 3 runs (spin-polarised): from 3 s (22 atoms, 120 k-points, light settings) to 5 s (22 atoms, 392 k-points) on one H100 GPU, summing to 12 s.", "r²SCAN relaxation, 2 runs (11 atoms, 288 k-points, spin-polarised, 5 steps): 4 to 5 s each on one H100 GPU.", "r²SCAN relaxation, 3 runs (spin-polarised): from 37 s (22 atoms, 144 k-points, 4 steps) to 2.5 min (11 atoms, 784 k-points, 5 steps) on 16 vCPUs, summing to 4.3 min.", "r²SCAN single point, with its SCF unconverged (22 atoms, 120 k-points, spin-polarised, light settings): 12 min on 4 vCPUs (Intel Xeon 6975P-C).", "r²SCAN single point, 3 runs (22 atoms, spin-polarised, light settings): from 15 s (144 k-points) to 1.8 min (120 k-points) on one H100 GPU, summing to 3.5 min.", "r²SCAN single point (22 atoms, 120 k-points, spin-polarised, light settings): 61 s on 32 vCPUs (AMD EPYC).", "r²SCAN single point (11 atoms, 240 k-points, spin-polarised, light settings): 5.4 min on 4 vCPUs (AMD EPYC 9R45).", "r²SCAN single point with band energies (11 atoms, 784 k-points, bands at 448 k-points, spin-polarised): 2.1 min on 4 vCPUs (Intel Xeon 6975P-C).", "r²SCAN single point with density of states (11 atoms, 144 k-points, 1,152-point k-mesh for the density of states, spin-polarised): 1.9 min on 4 vCPUs (Intel Xeon Platinum 8259CL).", "r²SCAN+SOC single point with density of states (11 atoms, 144 k-points, 1,152-point k-mesh for the density of states): 28 s on one H100 GPU.", "Together these used 4.5 vCPU-hours and 4.3 min of an H100."]}}